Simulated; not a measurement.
{"formula": "BaBiBSe4", "space_group": "C2/m", "property": "a calculation that gave no result", "of": {"calculation": "a search for hops corrected by DFT", "settings": {"ion": "Ba", "by": "vacancy", "directions": 3}}, "method": {"name": "a search for hops corrected by DFT, for the crystal as relaxed in r²SCAN+rVV10", "program": "UPET 0.3.1, and the DFT code"}, "notes": ["The remaining notes are on the crystal's structure and ground state.", "Without spin–orbit coupling, the gap in r²SCAN+rVV10 of a compound of Pb, Bi or Po can be far wider than the real one, as it is in PbTe and Bi₂Te₃.", "With spin–orbit coupling a gap in r²SCAN+rVV10 is usually too narrow, so it needn't be nearer the real one than the gap without."], "structure": {"cell": {"a": 15.423, "b": 6.567, "c": 7.9, "beta": 101.59}, "sites": [["Ba", "4i", 0.1836, 0, 0.1859], ["Bi", "4i", 0.456, 0, 0.2437], ["B", "4i", 0.1038, 0, 0.6499], ["Se", "4i", 0.032, 0, 0.8217], ["Se", "4i", 0.3419, 0, 0.9434], ["Se", "8j", 0.1399, 0.2546, 0.5622]], "relaxed_in": "r²SCAN+rVV10", "starting_structure": "a calculated one, made by putting other elements into a structure from the Materials Project or the Crystallography Open Database and relaxing it with the learned potential PET-OMat"}, "ground_state": {"method": "r²SCAN+rVV10", "program": "dft", "energy_above_hull_meV_per_atom": 29, "magnetic_order": "none"}, "notes_on_the_results": {"notes": ["No barrier is given for Ba by vacancies in all three directions, since DFT didn't settle the saddle in 10 steps from the learned potential's structure. The search ran in the learned potential PET-MAD, in a supercell of 56 atoms that repeats every 10.3 Å, with the crystal's lattice held. The vacancy is made by removing Ba²⁺, against a uniform background charge. In PET-MAD the perfect supercell is slightly unstable: relaxed from small random shifts, its atoms end up to 0.26 Å from their sites, and its energy falls by 2.8 meV per atom, or 0.16 eV in all. The hops are those of the distorted supercell, with one of each kind standing for the rest. Energies are counted from the vacancy's lowest form, and the potential's values, in the same supercell, are in brackets. Those values and all of the potential's other figures below come from structures that the potential relaxed and DFT didn't. The hop calculated in r²SCAN+rVV10 is one of 5.83 Å along [101], with its saddle at 3.01 eV (2.94). DFT's steps broke off before they had settled the saddle at 3.01 eV, so that energy is only the last step's, and is no result. The potential's own energies, on structures that it relaxed and DFT didn't, give 2.94 eV in this supercell. Taken as they stand, DFT's give a path in all three directions at 3.01 eV. That figure comes from a run that broke down, so it is no result. The path also needs 2 other kinds of hop, with lower saddles, which only the potential calculated. In the supercell the potential has 0.85 eV for the saddle that limits its own easiest path, and on the same structures, with no atom moved, a second potential, PET-OMat, has 0.73 eV."]}, "run_times": {"this_calculation": ["The learned potential PET-MAD, relaxations and nudged elastic bands for a vacancy's hops, then single points of the smaller cell in PET-OMat (55 atoms, at least 4 paths, minima and saddles relaxed again with 279 atoms): 2.5 min on 16 vCPUs (Intel Xeon).", "The learned potential PET-MAD, finite-difference Hessian to precondition DFT's steps, 2 runs (55 atoms): 37 to 48 s each on 4 vCPUs (AMD EPYC).", "r²SCAN+rVV10 single point, 15 runs (55 atoms, 1 k-point, charged cell): 33 to 46 s each on 4 vCPUs (AMD EPYC), summing to 9.7 min.", "Together these used 85 vCPU-minutes."]}}